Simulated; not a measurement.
{"formula": "TlAgReCl6", "space_group": "P-31c", "property": "refractive index and optical absorption", "method": {"name": "r²SCAN+rVV10 by independent particles, moved to HSE06's gap, without excitons, local fields, phonons or spin–orbit coupling", "program": "dft", "known_error": "We have no test on magnets, and in our tests on 54 other crystals with direct gaps over 1.2 eV, it missed the refractive index measured below the gap by 3% on average."}, "notes": ["Spin–orbit coupling, which is left out, may change the gap and this spectrum.", "The onsets share the error of HSE06's gap. In our one test on a magnet of a 4d or 5d metal HSE06's gap was about 2 eV wider than the measured one, and in 44 magnetic insulators of 3d metals it missed by 0.7 eV on average.", "The remaining notes are on the crystal's structure and ground state.", "Without a U, the gap in r²SCAN+rVV10 of a compound with moments on an open d shell can be several times too narrow.", "With spin–orbit coupling a gap in r²SCAN+rVV10 is usually too narrow, so it needn't be nearer the real one than the gap without.", "The magnetic orders were compared without spin–orbit coupling, which is strong on Re, and can change which is lowest.", "r²SCAN+rVV10 can choose the wrong magnetic order, or give one to a crystal that really has none."], "caution": "Some of these results are doubtful; see the notes after them.", "structure": {"cell": {"a": 6.792, "c": 12.683}, "sites": [["Tl", "2b", 0, 0, 0], ["Ag", "2c", "1/3", "2/3", 0.25], ["Re", "2d", "2/3", "1/3", 0.25], ["Cl", "12i", 0.0414, 0.3932, 0.6418]], "relaxed_in": "r²SCAN+rVV10", "starting_structure": "a calculated one from the Alexandria database"}, "values": {"refractive_index_at_long_wavelengths": 2.0, "electronic_permittivity": 4.01, "refractive_index_at_589_nm": 2.12, "refractive_index_at_589_nm_by_polarisation": {"across c": 2.14, "along c": 2.08}, "birefringence_at_long_wavelengths": 0.044, "birefringence_at_589_nm": 0.074, "abbe_number": null, "onset_of_direct_absorption_at_1_per_μm_eV": 2.72, "onset_above_band_gap_eV": 0.13, "onset_of_direct_absorption_at_10_per_μm_eV": 2.87, "direct_absorption_at_589_nm_per_μm": 0, "efficiency_of_an_ideal_solar_cell_0.5_μm_thick_by_direct_absorption_percent": 8.0}, "ground_state": {"method": "r²SCAN+rVV10", "program": "dft", "energy_above_hull_meV_per_atom": 65, "magnetic_order": "antiferromagnetic"}, "notes_on_the_results": {"notes": ["Every transition is moved up by 0.99 eV, which makes the least direct gap 2.67 eV, as in HSE06. The band gap in HSE06 is 2.60 eV, and without phonons nothing is absorbed between the two.", "The transition across r²SCAN+rVV10's least direct gap is forbidden or nearly so: its Kane energy 2|p|²/m is under 0.01 eV. The first transition at that point whose mean Kane energy is 1 eV or more lies 2.34 eV higher.", "The polarisations' onsets lie close together: their spread, from where one reaches 1 per μm to where all do, is 0.04 eV.", "Up to 10 eV, the mean ε₂, smoothed by 0.1 eV, has 6 peaks, of which the lowest in energy and the most prominent are 2.1 at 3.0 eV, 2.7 at 5.3 eV, 4.5 at 7.1 eV and 4.4 at 8.1 eV.", "The mean index rises by 0.1513 from 656 to 486 nm, for an Abbe number of 7.4, which doesn't count, since the crystal absorbs at or near those wavelengths.", "Sunlight (AM1.5G) offers 5.1 mA/cm² above the band gap of 2.60 eV, of which a film 500 nm thick on a mirror, with no reflection at its front, absorbs 3.8 by direct transitions. With only the radiative loss of a perfect absorber with that gap, a film's efficiency would be 8.0%.", "In a magnet one shift for all transitions is crude, and those within an ion's own shell, which colour many such crystals, are missing. Its magnetic order, with its orbitals, has less symmetry than the given structure, and so adds to any difference between polarisations. Domains, or warmth, would average that part out. With Tl, spin–orbit coupling could lower the edge by anything from almost nothing to about 1.2 eV, and no value from this spectrum is corrected for that. If p, d or f levels of Tl and Re form a band edge, spin–orbit coupling mixes them, which can brighten a weak or forbidden transition, though not one that parity forbids.", "The order of its spins splits polarisations that the given structure makes alike, so the spread of the onsets is unsure, and the birefringence may owe something to that order.", "The remaining notes are on the crystal's structure and ground state.", "The ground state's band edges weren't searched for again with spin–orbit coupling, so its gap with that may be too wide."]}, "run_times": {"this_property": ["HSE06 single point with band energies (36 atoms, 6 k-points, bands at 8 k-points, spin-polarised): 3.8 min on 32 vCPUs (Intel Xeon).", "r²SCAN+rVV10 single point with independent-particle optics (36 atoms, 54 k-points, 377 bands, k·p interpolation between the k-points, spin-polarised): 8.2 min on 16 vCPUs (Intel Xeon).", "r²SCAN+rVV10 single point with independent-particle optics (36 atoms, 54 k-points, 1 k-point for the optics, 85 empty bands, spin-polarised): 1.9 min on 16 vCPUs (Intel Xeon).", "Together these used 4.7 vCPU-hours."]}}